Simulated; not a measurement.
{"formula": "Ca3AlN3", "space_group": "Cmcm", "property": "orbital make-up of the electronic states", "method": {"name": "r²SCAN, with Löwdin's projections of the states", "program": "our DFT code", "known_error": "In our tests on 61 crystals, our DFT code and VASP agreed within 0.05 eV on a centre and 1 point on a share nine times in ten, but another choice of orbitals often changes a share by 10 to 60% of itself, and typically moves a centre by 0.1 eV, or by 0.3 for an early metal's d and 0.7 for a metal's p."}, "notes": ["Our DFT code projects the states on free atoms' orbitals, made orthogonal by Löwdin's method, and our own script averages over energy, so counts and shares are approximate.", "A shell's centre is the mean energy of the middle 80% of its filled states, over all its element's atoms, and its marks are the means around their 10% and 90% points. Its count includes its share of the bonds, so a formally empty shell has one too.", "What a shell has below the lowest energy that is counted, as in the 2s bands of N, O and F, is left out, so its count can be short.", "Energies are from the valence-band top, and states are counted down to −12 eV. A shell may have gaps between its marks, so its centre is a mean and needn't be a level. Weight in a distant band can pull a mark far out, and the centre too.", "The shares of the highest filled and the lowest empty state are means over any states that are degenerate with them. Those within 0.3 eV can differ, since a flatter band nearby can outweigh that state.", "The empty d shell of Ca is projected on for the shares, and not for the counts.", "The d shell of Ca is wide enough to take in part of the neighbours' states, so its weight in the filled states can be too high."], "caution": "Some of these results are doubtful; see the notes after them.", "structure": {"cell": {"a": 8.556, "b": 10.292, "c": 4.996}, "sites": [["Ca", "4c", 0, 0.1022, 0.25], ["Ca", "8g", 0.2278, 0.3829, 0.25], ["Al", "4c", 0, 0.6949, 0.25], ["N", "4c", 0, 0.8771, 0.25], ["N", "8g", 0.1981, 0.6278, 0.25]], "relaxed_in": "r²SCAN", "starting_structure": "a calculated one from the Open Quantum Materials Database"}, "values": {"filled_shells": {"Al 3p": {"electrons_per_atom": 1.2, "centre_eV": -2.49, "lower_mark_eV": -3.2, "upper_mark_eV": -1.6}, "N 2p": {"electrons_per_atom": 4.7, "centre_eV": -1.63, "lower_mark_eV": -3.4, "upper_mark_eV": -0.7}}, "shares_within_0.3_eV_of_the_valence_band_top_percent": {"N 2p": 89, "Ca 3d": 7, "Al 3p": 1, "the rest": 3}, "shares_within_0.3_eV_of_the_conduction_band_bottom_percent": {"N 2p": 17, "Ca 3d": 17, "Al 3p": 1, "the rest": 65}, "shares_of_the_highest_filled_state_percent": {"N 2p": 93, "Ca 3d": 4, "the rest": 3}, "shares_of_the_lowest_empty_state_percent": {"Ca 3d": 16, "N 2p": 8, "Al 3p": 1, "the rest": 75}}, "ground_state": {"method": "r²SCAN", "program": "our DFT code", "energy_above_hull_meV_per_atom": 97, "magnetic_order": "none"}, "notes_on_the_results": {"notes": ["The rest of the states lies in shells that aren't named, such as most elements' outer s, or in no orbital, as between the atoms. At the conduction-band bottom it is so large that the named shells are a poor description. Most metals' empty p shells aren't projected on, so their neighbours' counts and shares take in part of that weight.", "The remaining notes are on the crystal's structure and ground state.", "The crystal lies 97 meV per atom above another structure of this formula, one from the Materials Project in space group P2_1/c.", "At its size, the gap in r²SCAN is typically 20 to 40% too narrow, by our tests, and can be under half the real one."]}, "run_times": {"this_property": ["Our DFT code, r²SCAN single point with density of states, 2 runs (14 atoms, 150 k-points, 891-point k-mesh for the density of states): 13 to 15 s each on 16 vCPUs.", "Of these, the runs added for the analysis of the shells (methods run: r²SCAN) used 4.0 vCPU-minutes.", "Of these, the runs added for the analysis of the band edges (methods run: r²SCAN) used 3.5 vCPU-minutes.", "A calculation may also rest on runs that weren't added for it."]}}